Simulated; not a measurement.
{"material": "VPd₃ on AlN(10-10)", "family": "contacts to nitride semiconductors", "design": {"semiconductor": "AlN", "face": "(10-10)", "contact": "VPd3"}, "name": "VPd₃ on AlN(10-10)", "semiconductor": "AlN", "semiconductor_face": "(10-10)", "contact": "VPd3", "contact_structure": "relaxed from COD 2311010", "contact_space_group": "I4/mmm", "spin": "none, so any magnetic order is left out", "terminating_element": null, "segregated_element": null, "method": "Periodic cells of alternating semiconductor and contact, each with two interfaces and its own orientation of the contact, which takes the strain. The learned potential PET-MAD chose each cell's endings and arrangement. Our DFT code then relaxed all but the semiconductor's middle in r²SCAN (PAW, 480 eV). A barrier joins r²SCAN's Fermi level to the bulk's HSE06 band edges through the electrostatic potential in that middle, with spin–orbit coupling in the valence edge. It and the interface energy are means of the cell's two interfaces. The interface energy is against the bulk semiconductor and the strained contact, whose strain energy is the learned potential's, at the chemical potentials given, which are in the middle of any range that is left free, and against the pure element for any added atoms. That with no reservoir has each cell at the potentials that favour it least, of those that the two crystals allow. A relaxation has settled once its forces are under 0.12 eV/Å and the next step promises under 0.03 eV, or once they are under 0.35 eV/Å and two steps have gained under 0.03 eV.", "check_against_measurements": {"summary": "This method failed its comparison with measurements on such contacts. Against published electron barriers of 13 contacts on GaN and AlN, it was 1.16 eV off (root mean square), though studies of n-type and p-type layers differ by more than that among themselves. Within one study, the difference between two contacts was 1.00 eV off, which is worse than the 0.42 eV of predicting none. AlGaN₂, BN, most compounds and interface energies are unchecked. That comparison came before the search was made to favour stoichiometric faces, and a rerun of most of its cases was still worse than predicting none. The calculated gaps of GaN and AlN are 3.15 and 5.61 eV, against a measured 3.43 (Liu et al., MRS Proceedings) and 6.02 (Physical Review B 82, 075208, 2010). So these values are this method's, and aren't known to be a real contact's.", "properties": {}}, "notes": ["with one cell, the barrier is that of the arrangement found, and another search could give a different one", "every interface is clean and at 0 K; the search lets the outer 3 to 4 Å of each crystal mix, which for a reactive metal can take up most or all of the contact, as that may be only 11 Å thick", "the search is short and can miss the lowest arrangement, and the barriers have no image lowering or band bending", "the k-mesh is shifted to leave out the zone's centre, so states at a band's very edge aren't sampled; a negative barrier means that the Fermi level lies in the band, and its size is rough", "VASP supplied the band edges' small steps from the k-mesh to the true extrema, and the spin–orbit shift", "in choosing the cells, any more or less N than a stoichiometric face has was priced at whichever end of the semiconductor's range of chemical potentials favours it least"], "electron_barrier_eV": 2.82, "hole_barrier_eV": 2.79, "hse06_band_gap_eV": 5.61, "interface_energy_J_per_m2": 2.04, "interface_energy_with_no_reservoir_J_per_m2": 2.04, "values_are": "means over the cells", "cells_without_a_result": 0, "barrier_standard_error_eV": 0.27, "barrier_standard_error_is": "from the 0.27 eV by which such a contact's cells usually scatter", "chemical_potentials_against_the_elements_eV": {"Al": -1.63, "N": -1.63, "V": -0.49, "Pd": -0.16}, "cells": [{"contact_face": "(110)", "contact_strains_percent": [5.2, -6.9], "area_angstrom2": 61.8, "formula": "Al72N72Pd45V15", "electron_barrier_eV": 2.82, "hole_barrier_eV": 2.79, "interface_energy_J_per_m2": 2.04, "rough_electron_barriers_at_the_semiconductors_upper_and_lower_faces_from_the_field_in_its_middle_eV": [2.96, 2.67], "k_mesh": [6, 2, 1], "largest_force_eV_per_angstrom": 0.072, "relaxation_settled": true, "thickest_mixed_layer_angstrom": 0.0, "contact_atoms": 60, "contact_atoms_over_3.6_angstrom_from_the_semiconductors": 42, "structure_from_the_learned_potential": {"lattice_angstrom": [[0.0, 4.974, 0.0], [-12.424, 0.0, 0.0], [-2.59, -0.331, 38.652]], "species": ["V", "V", "Pd", "Pd", "V", "Pd", "Pd", "Pd", "Pd", "Pd", "Pd", "Pd", "Pd", "Pd", "V", "V", "Al", "Al", "Al", "Al", "N", "N", "N", "N", "N", "Al", "N", "Al", "N", "Al", "N", "Al", "N", "Al", "N", "Al", "N", "Al", "Al", "N", "N", "N", "N", "N", "Al", "Al", "Al", "Al", "Al", "N", "Al", "N", "Al", "N", "Al", "N", "Al", "N", "Al", "N", "Al", "N", "Al", "N", "Al", "N", "Al", "N", "Al", "N", "Al", "N", "Al", "N", "Al", "N", "Al", "N", "Al", "N", "Al", "N", "Al", "N", "Al", "N", "Al", "N", "Al", "N", "Al", "N", "Al", "N", "Al", "N", "Al", "N", "Al", "N", "Al", "N", "Al", "N", "Al", "N", "Al", "N", "Al", "N", "Al", "N", "Al", "N", "Al", "N", "Al", "N", "Al", "N", "Al", "N", "Al", "N", "Al", "N", "Al", "N", "Al", "Al", "N", "Al", "N", "Al", "N", "N", "N", "Al", "N", "Al", "Al", "N", "Al", "N", "Al", "N", "N", "Al", "N", "Al", "Al", "N", "N", "N", "Al", "Al", "N", "Al", "N", "Al", "V", "Pd", "Pd", "Pd", "Pd", "Pd", "Pd", "Pd", "Pd", "Pd", "V", "Pd", "V", "V", "Pd", "Pd", "Pd", "Pd", "Pd", "Pd", "V", "V", "V", "Pd", "Pd", "Pd", "Pd", "Pd", "Pd", "Pd", "Pd", "Pd", "V", "V", "V", "Pd", "Pd", "Pd", "Pd", "Pd", "Pd", "Pd", "Pd", "Pd"], "cartesian_positions_angstrom": [[-10.122, 0.878, -15.532], [-5.974, 4.077, -15.528], [-12.245, 3.87, -15.456], [-3.864, 0.742, -15.482], [-1.862, 2.24, -15.436], [-8.099, 2.535, -15.162], [-5.676, 2.005, -14.013], [-2.06, 4.42, -13.926], [-10.131, 4.141, -13.765], [-12.314, 0.912, -13.751], [-7.55, 0.167, -13.622], [-4.778, 4.427, -13.341], [-3.025, 1.998, -13.159], [-9.763, 1.688, -13.087], [-0.025, 3.098, -13.044], [-7.523, 2.934, -12.664], [-3.088, 4.981, -11.296], [-12.401, 0.152, -11.266], [-9.278, 4.963, -11.243], [-6.262, 4.996, -11.231], [-9.174, 3.059, -11.206], [-12.4, 3.178, -11.214], [-3.139, 3.112, -11.187], [-6.353, 3.06, -11.163], [-4.685, 0.595, -10.384], [-4.684, 2.49, -10.378], [-1.542, 0.632, -10.365], [-10.795, 2.502, -10.361], [-10.84, 0.609, -10.338], [-1.599, 2.522, -10.347], [-7.774, 0.574, -10.241], [-7.789, 2.428, -10.104], [-10.854, 3.082, -8.569], [-4.663, 4.974, -8.544], [-4.681, 3.074, -8.565], [-1.551, 4.991, -8.541], [-1.547, 3.092, -8.558], [-10.867, 4.983, -8.517], [-7.765, 4.96, -8.442], [-7.771, 3.077, -8.411], [-3.109, 0.6, -7.659], [-12.423, 0.603, -7.648], [-6.198, 0.593, -7.618], [-9.331, 0.595, -7.607], [-3.111, 2.503, -7.648], [-12.424, 2.503, -7.644], [-6.185, 2.485, -7.584], [-9.345, 2.487, -7.576], [-6.205, 0.01, -5.811], [-6.207, 3.089, -5.818], [-3.106, 0.017, -5.836], [-3.107, 3.087, -5.854], [-0.001, 0.016, -5.83], [0.003, 3.087, -5.852], [-9.322, 0.011, -5.804], [-9.325, 3.091, -5.816], [-7.765, 2.501, -4.931], [-7.765, 0.602, -4.931], [-4.659, 2.501, -4.931], [-4.659, 0.602, -4.931], [-1.553, 2.501, -4.931], [-1.553, 0.602, -4.931], [-10.871, 2.501, -4.931], [-10.871, 0.602, -4.931], [-4.659, 0.014, -3.138], [-4.659, 3.089, -3.138], [-1.553, 0.014, -3.138], [-1.553, 3.089, -3.138], [-10.871, 0.014, -3.138], [-10.871, 3.089, -3.138], [-7.765, 0.014, -3.138], [-7.765, 3.089, -3.138], [-6.212, 2.501, -2.242], [-6.212, 0.602, -2.242], [-3.106, 2.501, -2.242], [-3.106, 0.602, -2.242], [0.0, 2.501, -2.242], [0.0, 0.602, -2.242], [-9.318, 2.501, -2.242], [-9.318, 0.602, -2.242], [-3.106, 0.014, -0.448], [-3.106, 3.089, -0.448], [0.0, 0.014, -0.448], [0.0, 3.089, -0.448], [-9.318, 0.014, -0.448], [-9.318, 3.089, -0.448], [-6.212, 0.014, -0.448], [-6.212, 3.089, -0.448], [-4.659, 2.501, 0.448], [-4.659, 0.602, 0.448], [-1.553, 2.501, 0.448], [-1.553, 0.602, 0.448], [-10.871, 2.501, 0.448], [-10.871, 0.602, 0.448], [-7.765, 2.501, 0.448], [-7.765, 0.602, 0.448], [-1.553, 0.014, 2.242], [-1.553, 3.089, 2.242], [-10.871, 0.014, 2.242], [-10.871, 3.089, 2.242], [-7.765, 0.014, 2.242], [-7.765, 3.089, 2.242], [-4.659, 0.014, 2.242], [-4.659, 3.089, 2.242], [-3.106, 2.501, 3.138], [-3.106, 0.602, 3.138], [0.0, 2.501, 3.138], [0.0, 0.602, 3.138], [-9.318, 2.501, 3.138], [-9.318, 0.602, 3.138], [-6.212, 2.501, 3.138], [-6.212, 0.602, 3.138], [0.0, 0.014, 4.931], [0.0, 3.089, 4.931], [-9.318, 0.014, 4.931], [-9.318, 3.089, 4.931], [-6.212, 0.014, 4.931], [-6.212, 3.089, 4.931], [-3.106, 0.014, 4.931], [-3.106, 3.089, 4.931], [-1.555, 2.502, 5.834], [-1.558, 0.6, 5.85], [-10.868, 2.502, 5.834], [-10.865, 0.6, 5.848], [-7.77, 2.501, 5.814], [-7.769, 0.604, 5.823], [-4.654, 2.499, 5.804], [-4.656, 0.606, 5.813], [-4.636, 4.982, 7.58], [-7.784, 4.984, 7.596], [-4.652, 3.092, 7.595], [-10.86, 4.987, 7.645], [-7.775, 3.09, 7.618], [-1.561, 4.99, 7.651], [-1.563, 3.085, 7.648], [-10.853, 3.084, 7.65], [-6.206, 0.611, 8.435], [-6.202, 2.496, 8.443], [-12.416, 0.598, 8.531], [-12.42, 2.492, 8.516], [-3.129, 2.498, 8.527], [-3.143, 0.598, 8.561], [-9.304, 2.496, 8.546], [-9.291, 0.594, 8.578], [-6.188, 4.963, 10.14], [-6.191, 3.1, 10.23], [-12.407, 3.094, 10.322], [-12.415, 4.991, 10.339], [-3.173, 3.1, 10.345], [-9.272, 4.983, 10.393], [-3.158, 4.998, 10.385], [-9.276, 3.088, 10.402], [-1.58, 0.656, 11.107], [-10.837, 0.606, 11.174], [-1.571, 2.51, 11.174], [-10.868, 2.471, 11.223], [-7.636, 0.598, 11.229], [-7.694, 2.533, 11.225], [-4.791, 0.619, 11.306], [-4.706, 2.555, 11.299], [-6.29, 0.495, 12.63], [-1.369, 4.428, 12.877], [-10.888, 0.086, 13.253], [-4.041, 4.275, 13.384], [-6.444, 3.025, 13.424], [-11.966, 2.602, 13.507], [-8.636, 1.441, 13.558], [-2.196, 1.931, 13.615], [-8.686, 3.882, 14.659], [-4.522, 1.885, 14.854], [-6.512, 0.401, 14.997], [-0.321, 0.406, 15.111], [-2.305, 3.784, 15.206], [-10.51, 2.093, 15.261], [-4.419, 4.477, 16.255], [-0.261, 2.87, 16.353], [-8.53, 1.194, 16.349], [-6.575, 2.96, 16.311], [-10.61, 4.535, 16.377], [-2.429, 1.309, 16.419], [-0.3, 0.402, 17.701], [-8.566, 3.734, 17.664], [-4.485, 2.068, 17.657], [-2.343, 3.741, 17.78], [-10.615, 2.062, 17.807], [-6.456, 0.437, 17.77], [-2.368, 1.238, 19.097], [-10.64, 4.553, 19.086], [-6.524, 2.922, 19.058], [-0.279, 2.888, 19.184], [-8.555, 1.226, 19.194], [-4.423, 4.514, 19.148], [-2.361, 3.677, 20.492], [-10.645, 2.075, 20.572], [-6.509, 0.394, 20.518], [-4.454, 2.017, 20.493], [-0.278, 0.413, 20.494], [-8.587, 3.74, 20.527], [-4.411, 4.479, 21.807], [-0.268, 2.912, 21.871], [-8.628, 1.306, 21.888], [-2.362, 1.152, 21.977], [-10.656, 4.617, 22.051], [-6.494, 2.882, 21.981]]}, "structure_relaxed_in_r2scan": {"lattice_angstrom": [[0.0, 4.974, 0.0], [-12.424, 0.0, 0.0], [-2.708, -0.238, 38.657]], "species": ["V", "V", "Pd", "Pd", "V", "Pd", "Pd", "Pd", "Pd", "Pd", "Pd", "Pd", "Pd", "Pd", "V", "V", "Al", "Al", "Al", "Al", "N", "N", "N", "N", "N", "Al", "N", "Al", "N", "Al", "N", "Al", "N", "Al", "N", "Al", "N", "Al", "Al", "N", "N", "N", "N", "N", "Al", "Al", "Al", "Al", "Al", "N", "Al", "N", "Al", "N", "Al", "N", "Al", "N", "Al", "N", "Al", "N", "Al", "N", "Al", "N", "Al", "N", "Al", "N", "Al", "N", "Al", "N", "Al", "N", "Al", "N", "Al", "N", "Al", "N", "Al", "N", "Al", "N", "Al", "N", "Al", "N", "Al", "N", "Al", "N", "Al", "N", "Al", "N", "Al", "N", "Al", "N", "Al", "N", "Al", "N", "Al", "N", "Al", "N", "Al", "N", "Al", "N", "Al", "N", "Al", "N", "Al", "N", "Al", "N", "Al", "N", "Al", "N", "Al", "N", "Al", "Al", "N", "Al", "N", "Al", "N", "N", "N", "Al", "N", "Al", "Al", "N", "Al", "N", "Al", "N", "N", "Al", "N", "Al", "Al", "N", "N", "N", "Al", "Al", "N", "Al", "N", "Al", "V", "Pd", "Pd", "Pd", "Pd", "Pd", "Pd", "Pd", "Pd", "Pd", "V", "Pd", "V", "V", "Pd", "Pd", "Pd", "Pd", "Pd", "Pd", "V", "V", "V", "Pd", "Pd", "Pd", "Pd", "Pd", "Pd", "Pd", "Pd", "Pd", "V", "V", "V", "Pd", "Pd", "Pd", "Pd", "Pd", "Pd", "Pd", "Pd", "Pd"], "cartesian_positions_angstrom": [[-10.053, 0.761, -15.486], [-5.884, 4.026, -15.555], [-12.047, 3.777, -15.447], [-3.762, 0.672, -15.506], [-1.825, 2.197, -15.47], [-7.986, 2.486, -15.182], [-5.593, 1.937, -14.063], [-1.945, 4.334, -14.006], [-10.104, 4.153, -13.615], [-12.254, 0.95, -13.81], [-7.479, 0.079, -13.698], [-4.669, 4.35, -13.34], [-2.937, 1.951, -13.142], [-9.624, 1.71, -13.103], [-0.03, 3.12, -13.025], [-7.366, 2.906, -12.716], [-3.094, 5.011, -11.305], [-12.4, 0.197, -11.285], [-9.286, 4.982, -11.239], [-6.241, 5.025, -11.273], [-9.225, 3.086, -11.169], [-12.41, 3.198, -11.203], [-3.15, 3.137, -11.179], [-6.342, 3.071, -11.149], [-4.684, 0.612, -10.359], [-4.682, 2.506, -10.372], [-1.544, 0.653, -10.35], [-10.812, 2.522, -10.347], [-10.853, 0.633, -10.312], [-1.609, 2.543, -10.356], [-7.761, 0.586, -10.256], [-7.815, 2.446, -10.142], [-10.868, 3.096, -8.541], [-4.666, 4.985, -8.552], [-4.682, 3.086, -8.548], [-1.553, 5.004, -8.551], [-1.553, 3.106, -8.55], [-10.876, 4.995, -8.522], [-7.764, 4.971, -8.472], [-7.774, 3.085, -8.422], [-3.111, 0.606, -7.651], [-12.43, 0.611, -7.634], [-6.202, 0.597, -7.614], [-9.329, 0.602, -7.61], [-3.113, 2.51, -7.652], [-12.432, 2.511, -7.643], [-6.194, 2.492, -7.595], [-9.346, 2.496, -7.587], [-6.207, 0.012, -5.82], [-6.208, 3.09, -5.816], [-3.106, 0.018, -5.844], [-3.107, 3.088, -5.847], [-0.002, 0.018, -5.835], [0.001, 3.09, -5.842], [-9.321, 0.014, -5.816], [-9.324, 3.092, -5.813], [-7.765, 2.501, -4.931], [-7.765, 0.602, -4.931], [-4.659, 2.501, -4.931], [-4.659, 0.602, -4.931], [-1.553, 2.501, -4.931], [-1.553, 0.602, -4.931], [-10.871, 2.501, -4.931], [-10.871, 0.602, -4.931], [-4.659, 0.014, -3.138], [-4.659, 3.089, -3.138], [-1.553, 0.014, -3.138], [-1.553, 3.089, -3.138], [-10.871, 0.014, -3.138], [-10.871, 3.089, -3.138], [-7.765, 0.014, -3.138], [-7.765, 3.089, -3.138], [-6.212, 2.501, -2.242], [-6.212, 0.602, -2.242], [-3.106, 2.501, -2.242], [-3.106, 0.602, -2.242], [0.0, 2.501, -2.242], [0.0, 0.602, -2.242], [-9.318, 2.501, -2.242], [-9.318, 0.602, -2.242], [-3.106, 0.014, -0.448], [-3.106, 3.089, -0.448], [0.0, 0.014, -0.448], [0.0, 3.089, -0.448], [-9.318, 0.014, -0.448], [-9.318, 3.089, -0.448], [-6.212, 0.014, -0.448], [-6.212, 3.089, -0.448], [-4.659, 2.501, 0.448], [-4.659, 0.602, 0.448], [-1.553, 2.501, 0.448], [-1.553, 0.602, 0.448], [-10.871, 2.501, 0.448], [-10.871, 0.602, 0.448], [-7.765, 2.501, 0.448], [-7.765, 0.602, 0.448], [-1.553, 0.014, 2.242], [-1.553, 3.089, 2.242], [-10.871, 0.014, 2.242], [-10.871, 3.089, 2.242], [-7.765, 0.014, 2.242], [-7.765, 3.089, 2.242], [-4.659, 0.014, 2.242], [-4.659, 3.089, 2.242], [-3.106, 2.501, 3.138], [-3.106, 0.602, 3.138], [0.0, 2.501, 3.138], [0.0, 0.602, 3.138], [-9.318, 2.501, 3.138], [-9.318, 0.602, 3.138], [-6.212, 2.501, 3.138], [-6.212, 0.602, 3.138], [0.0, 0.014, 4.931], [0.0, 3.089, 4.931], [-9.318, 0.014, 4.931], [-9.318, 3.089, 4.931], [-6.212, 0.014, 4.931], [-6.212, 3.089, 4.931], [-3.106, 0.014, 4.931], [-3.106, 3.089, 4.931], [-1.555, 2.501, 5.842], [-1.557, 0.598, 5.845], [-10.867, 2.501, 5.842], [-10.865, 0.599, 5.844], [-7.771, 2.501, 5.822], [-7.769, 0.604, 5.819], [-4.654, 2.498, 5.81], [-4.656, 0.605, 5.807], [-4.637, 4.981, 7.583], [-7.787, 4.984, 7.601], [-4.651, 3.09, 7.592], [-10.86, 4.988, 7.652], [-7.778, 3.089, 7.617], [-1.56, 4.988, 7.656], [-1.562, 3.083, 7.645], [-10.853, 3.084, 7.646], [-6.206, 0.612, 8.426], [-6.203, 2.497, 8.455], [-12.416, 0.598, 8.525], [-12.419, 2.491, 8.528], [-3.128, 2.496, 8.538], [-3.141, 0.597, 8.547], [-9.306, 2.5, 8.564], [-9.294, 0.597, 8.571], [-6.188, 4.958, 10.141], [-6.188, 3.104, 10.219], [-12.408, 3.097, 10.312], [-12.413, 4.994, 10.346], [-3.171, 3.098, 10.337], [-9.276, 4.995, 10.403], [-3.153, 4.999, 10.382], [-9.276, 3.1, 10.396], [-1.578, 0.656, 11.093], [-10.843, 0.625, 11.172], [-1.568, 2.511, 11.195], [-10.872, 2.487, 11.251], [-7.642, 0.614, 11.213], [-7.686, 2.562, 11.246], [-4.777, 0.617, 11.284], [-4.705, 2.573, 11.325], [-6.272, 0.542, 12.604], [-1.396, 4.432, 12.879], [-10.872, 0.092, 13.251], [-4.037, 4.39, 13.418], [-6.424, 3.032, 13.413], [-11.952, 2.621, 13.537], [-8.618, 1.416, 13.506], [-2.227, 1.943, 13.618], [-8.67, 3.852, 14.614], [-4.527, 1.99, 14.925], [-6.42, 0.441, 14.93], [-0.346, 0.46, 15.108], [-2.268, 3.807, 15.191], [-10.411, 2.194, 15.221], [-4.353, 4.53, 16.264], [-0.186, 2.908, 16.35], [-8.423, 1.168, 16.282], [-6.592, 3.104, 16.33], [-10.578, 4.636, 16.306], [-2.406, 1.448, 16.438], [-0.265, 0.533, 17.667], [-8.547, 3.897, 17.683], [-4.467, 2.231, 17.641], [-2.202, 3.915, 17.789], [-10.449, 2.209, 17.769], [-6.309, 0.591, 17.783], [-2.442, 1.37, 19.09], [-10.727, 4.701, 19.038], [-6.593, 3.049, 19.055], [-0.217, 2.778, 19.149], [-8.488, 1.139, 19.182], [-4.365, 4.414, 19.166], [-2.393, 3.543, 20.517], [-10.681, 1.957, 20.52], [-6.542, 0.31, 20.579], [-4.601, 1.884, 20.478], [-0.453, 0.25, 20.477], [-8.763, 3.662, 20.476], [-4.425, 4.349, 21.821], [-0.264, 2.753, 21.827], [-8.674, 1.255, 21.872], [-2.45, 1.144, 21.98], [-10.756, 4.642, 22.029], [-6.602, 2.903, 21.914]]}}], "run_times": ["structure search with the learned potential PET-MAD (204 atoms): 649 s on 16 vCPUs (Intel Xeon).", "r²SCAN relaxation in our DFT code (204 atoms): 698 s on 16 vCPUs (AMD EPYC).", "r²SCAN single point in our DFT code (204 atoms): 1,884 s on 16 vCPUs (AMD EPYC)."]}